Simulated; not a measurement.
{"formula": "CrPO4", "space_group": "Pnma", "property": "magnetocrystalline anisotropy and orbital moments", "method": {"name": "r²SCAN with spin–orbit coupling, in the projected form, by second variation, without the spins' canting", "program": "dft", "known_error": "On insulators with first-row d³ or high-spin d⁵ ions in our tests, it missed the measured anisotropy by up to 0.35 meV per magnetic atom. On eight of those in the DFT code, second variation missed by up to 0.13 meV, which was half of that crystal's measured value, and gave the wrong sign for one with a tiny anisotropy. r²SCAN has no unique form for spins that can tilt. On 60 random magnets with small cells, in the DFT code but with older PAW data and coarser k-meshes, the spin–orbit part in its multicollinear form, which we trust less, differed from the projected form's by a median of 21%, and had the other sign for 6."}, "notes": ["These values belong to the calculated collinear order, which may well not be the real one, and another order would have others.", "The anisotropy is for 0 K, and includes the dipolar energy. We haven't tested the orbital moments against measurements.", "The remaining notes are on the crystal's structure and ground state.", "In our tests on oxides, the gap in r²SCAN with a U missed measured ones by 0.5 eV on average, and was about as often too wide as too narrow.", "r²SCAN+U can choose the wrong magnetic order, or give one to a crystal that really has none."], "caution": "Some of these results are doubtful; see the notes after them.", "structure": {"cell": {"a": 9.739, "b": 5.619, "c": 4.694}, "sites": [["Cr", "4c", 0.2307, 0.25, 0.0521], ["P", "4c", 0.4127, 0.25, 0.6146], ["O", "4c", 0.0642, 0.25, 0.8202], ["O", "4c", 0.3884, 0.25, 0.2975], ["O", "8d", 0.1646, 0.5388, 0.2685]], "relaxed_in": "r²SCAN+U (U = 1 eV on Cr)", "starting_structure": "a calculated one from the Alexandria database"}, "values": {"anisotropy_constant_MJ_per_m3": 0.036, "anisotropy_energy_meV_per_magnetic_atom": 0.014, "easy_axis": "c", "hard_axis": "b", "direction_is_clear_of_the_known_error": false, "spin_magnetisation_T": 0.54, "orbital_moments_μB": {"spins along c": {"Cr": -0.026}, "spins along a": {"Cr": -0.028}}}, "ground_state": {"method": "r²SCAN+U", "program": "dft", "energy_above_hull_meV_per_atom": 28, "magnetic_order": "ferromagnetic", "kind_of_order_is_decided_in_this_method": false}, "notes_on_the_results": {"notes": ["Spin–orbit coupling is added to the collinear state by second variation. In r²SCAN the spin moments within atomic spheres are Cr 2.39 μB. This calculation leaves out the U, so its moments and gap differ from the ground state's. Without spin–orbit coupling, and on a rough k-mesh, the gap is about 2.2 eV.", "The easiest direction comes out as c. Spins along a cost 0.0143 meV per magnetic atom more, and along b, the hardest, 0.0197. The barrier between the first two is K = 0.0357 MJ/m³. K is less than semilocal functionals usually miss by in an insulator, so which direction is easier isn't settled.", "In meV per magnetic atom, the energy along a less that along c is made of −0.0012 from spin–orbit coupling in second variation and +0.0155 from the dipolar fields between the atoms (without a sample's shape). Half the change in each element's spin–orbit energy is Cr −0.0026, P +0.0004, O +0.0009. That splits what two elements cause together equally between them, and would add up to the first part if second order were exact.", "Orbital moments are means over a site's atoms, projected on orthogonalised (Löwdin) atomic orbitals, in second variation, and positive where parallel to the atom's spin.", "The anisotropy field 2|K|/M would be 0.165 T and the hardness 0.39, but no field, magnetic hardness or energy product is given as a value, since K's sign isn't settled.", "The dipolar part is summed over the spin density of the run without spin–orbit coupling. It leaves out each atom's field on itself, taking an atom to be all the points that lie nearest to it. With touching spheres as the atoms, it would be +0.0171 meV per magnetic atom, in place of +0.0155.", "In its projected form, r²SCAN sees the spin density only along the direction that is being tested, so a tilt of the spins away from that direction has no exchange field. Symmetry lets the spins cant when they lie along some of these directions. The projected form leaves out the energy of that canting, which can exceed the whole anisotropy, and reverse its sign. Second variation in the multicollinear form, which includes canting but can also give an ion a false anisotropy, above all one of spin ½, would make the whole energy along a less that along c +0.0329 meV per magnetic atom, in place of +0.0143, and b the easiest direction.", "The finest k-mesh has 320 points, with a smearing of 0.05 eV. The directions are compared by their free energies at that smearing. The PAW data and the cutoff, of 594 eV, are the defaults of the DFT code.", "The remaining notes are on the crystal's structure and ground state.", "The crystal lies 28 meV per atom above another structure of this formula, a measured one (COD 1544344) in space group Imma.", "The magnetic order is undecided, since the lowest states are too close to rank with confidence.", "The gap depends on the order: in r²SCAN+U and on the same k-points, another state, with opposed spins and no net moment, has a gap that is 0.15 eV wider."]}, "run_times": {"this_property": ["r²SCAN single point (24 atoms, 40 k-points, spin-polarised): 39 s on 4 vCPUs (Intel Xeon).", "NumPy and SciPy, dipolar sum over the spin density: 33 s on 4 vCPUs (Intel Xeon).", "r²SCAN single point with force-theorem magnetic anisotropy, continued from the converged state, 3 runs (24 atoms, 40 k-points, spin-polarised): from 5.2 min to 13 min (320-point k-mesh for the non-self-consistent bands) on 4 vCPUs (Intel Xeon), summing to 28 min.", "Together these used 2.0 vCPU-hours."]}}